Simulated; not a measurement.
{"formula": "AuNbF10", "space_group": "P-1", "property": "spin–orbit splittings at the band edges", "method": {"name": "r²SCAN with spin–orbit coupling", "program": "dft", "known_error": "In our tests on 11 semiconductors with no atom heavier than tellurium, r²SCAN's split-off energies were typically 5% under the measured ones (in Carrier and Wei, arXiv:cond-mat/0403409), while its gaps are usually too narrow, and its spin splittings have had only one test against measurement (Sakano et al., arXiv:1205.3005)."}, "notes": ["The bands, and so the gap, were made self-consistent with spin–orbit coupling, with no atom moved.", "The crystal has an inversion, which with time reversal keeps every level twofold, so no band's spins are split.", "Coordinates of k are in the reciprocal axes of the conventional cell.", "The remaining notes are on the crystal's structure and ground state.", "In our tests on compounds of Rh, Ir, Pd, Pt or Au with oxygen or a halogen, the gap in r²SCAN+rVV10 was typically 30 to 50% narrower than HSE06's, which may itself be too wide."], "values": {"r²SCAN_gap_without_the_coupling_eV": 2.31, "r²SCAN_gap_with_the_coupling_eV": 2.29, "valence_top_at": "zone-boundary point k = (0, 0.5, 0)", "conduction_bottom_at": "zone-boundary point k = (0.5, 0.5, 0.5)", "valence_spin_splitting_meV": 0, "valence_spin_splitting_coefficient_α_eV_Å": 0, "conduction_spin_splitting_meV": 0, "conduction_spin_splitting_coefficient_α_eV_Å": 0}, "structure": {"cell": {"a": 5.687, "b": 6.938, "c": 9.418, "alpha": 85.34, "beta": 71.9, "gamma": 77.2}, "sites": [["Au", "2i", 0.0396, 0.2302, 0.3012], ["Nb", "2i", 0.3243, 0.1416, 0.7724], ["F", "2i", -0.0035, 0.2581, 0.859], ["F", "2i", 0.0906, 0.6858, 0.4976], ["F", "2i", 0.1696, 0.136, 0.1007], ["F", "2i", 0.1755, 0.9662, 0.6502], ["F", "2i", 0.218, 0.5814, 0.7481], ["F", "2i", 0.2504, 0.4133, 0.2585], ["F", "2i", 0.3007, 0.0291, 0.3534], ["F", "2i", 0.343, 0.9037, 0.8737], ["F", "2i", 0.3901, 0.2429, 0.5808], ["F", "2i", 0.5001, 0.7285, 0.1502]], "relaxed_in": "r²SCAN+rVV10", "starting_structure": "a guess, made by putting other elements into another crystal's structure, and relaxing or resizing it with learned potentials"}, "ground_state": {"method": "r²SCAN+rVV10", "program": "dft", "energy_above_hull_meV_per_atom": 0, "magnetic_order": "none"}, "notes_on_the_results": {"notes": ["Without the coupling, the valence edge at the zone-boundary point k = (0, 0.5, 0) has three levels within 190 meV. With it, the second pair of levels there lies 122 meV lower than the first, and the third 353 meV lower. The closest fit to one threefold level has a split-off energy of 261 meV. That doesn't count as a value, since without the coupling another level lies only 104 meV beyond them, and may be among those pairs.", "Without the coupling, the conduction edge isn't a threefold level that lies clear of the other bands, so it gets no split-off energy."]}, "run_times": {"this_property": ["r²SCAN single point (24 atoms, 32 k-points): 18 s on 4 vCPUs (AMD EPYC).", "r²SCAN single point (24 atoms, 140 k-points): 20 s on 16 vCPUs (AMD EPYC).", "r²SCAN single point with band energies, 2 runs (24 atoms, 32 k-points): 13 s (bands at 54 k-points) and 24 s (bands at 132 k-points) on 16 vCPUs (AMD EPYC).", "r²SCAN+SOC single point with band energies (24 atoms, 32 k-points, with a search for the band edges over many further k-points): 27 s on 16 vCPUs (AMD EPYC).", "Together these used 24 vCPU-minutes."]}}